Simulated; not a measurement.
{"formula": "BaMn3As3", "space_group": "P6_3/m", "property": "Bader charges", "method": {"name": "r²SCAN, with Bader's analysis of the density", "program": "our DFT code", "known_error": "In our tests on over 100 crystals, our DFT code's and VASP's mean charges of an element differed by 0.01 e in the median, and by about 0.3 e at most, in perchlorates, where our DFT code's match a calculation with all the electrons."}, "notes": ["A Bader charge is not an oxidation state: in a salt it's usually smaller, and in an alloy it also counts how the atoms share the space.", "Our own script averages the atoms' charges, and gives any maximum of the density on a bond between two like atoms of a non-metal or metalloid to those atoms.", "Electrons between the atoms, as in an electride, count as an atom's unless the density has a maximum there.", "The remaining notes are on the crystal's structure and ground state.", "r²SCAN can give a metal moments that are too large, or that the real one lacks, and can choose the wrong order.", "r²SCAN's large moments on Mn made several metals' volumes over 5% too large in our tests."], "caution": "The crystal's structure or ground state is in some doubt; see the notes after the results.", "values": {"mean_charges_e": {"Ba": 1.39, "Mn": 0.63, "As": -1.09}, "mean_basin_volumes_Å3": {"Ba": 27.5, "Mn": 12.7, "As": 29.7}}, "structure": {"cell": {"a": 8.919, "c": 4.495}, "sites": [["Ba", "2c", "1/3", "2/3", 0.25], ["Mn", "6h", 0.0397, 0.2024, 0.25], ["As", "6h", 0.3493, 0.2814, 0.25]], "relaxed_in": "r²SCAN", "starting_structure": "a calculated one from the Alexandria database"}, "ground_state": {"method": "r²SCAN", "program": "our DFT code", "energy_above_hull_meV_per_atom": 108, "magnetic_order": "antiferromagnetic"}, "notes_on_the_results": {"notes": ["The remaining notes are on the crystal's structure and ground state.", "The ground state's bands, in r²SCAN, touch or overlap only slightly, and that functional can close a real gap."]}, "run_times": {"this_property": ["Our DFT code, r²SCAN single point with Bader charges (14 atoms, 396 k-points, spin-polarised): 68 s on 16 vCPUs (AMD EPYC)."]}}